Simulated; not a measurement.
{"formula": "BiCuS", "space_group": "Pnma", "property": "relaxed structure and formation energy", "method": {"name": "r²SCAN", "program": "our DFT code", "known_error": "On compounds other than oxides and halides in our tests, it missed measured formation enthalpies by 0.06 eV per atom and volumes by 1.6% on average. Its competing phases and elements may have used any of our builds. Put on one zero, their energies agreed within 0.13 meV per atom in nine of ten, but about one magnetic run in fifty ended in another state."}, "notes": ["A learned potential took the relaxation's first steps, and DFT finished it. No distortion of lower symmetry was looked for, except any that an order of spins or orbitals brings, so the crystal may be unstable against one.", "The values with spin–orbit coupling rest on a further run, with no atom moved. All the others leave it out. In our tests on six compounds, our DFT code and VASP differed by 0.01 eV per atom on average in the coupling's effect on the formation energy.", "The hull is built from a list of measured and predicted phases of these elements, in the same method. Most of those were relaxed by a learned potential and then loosely by DFT, which in a few left the potential's cell as it was.", "In our tests the cohesive energies of 22 transition metals missed by 0.4 eV per atom on average, and a compound carries its elements' errors in proportion.", "Without spin–orbit coupling, which lowers free atoms of Tl, Pb, Bi and Po, the cohesive energy is too high.", "The formation energy is relative to rhombohedral Bi, fcc Cu and orthorhombic S₈.", "Our list of phases has no other structure of this formula, so none was compared.", "r²SCAN puts Cu's and Ag's filled d levels too high, so such a compound's gap is typically 0.6 to 1.1 eV too narrow, and can close."], "caution": "Some of these results are doubtful; see the notes after them.", "values": {"formation_energy_eV_per_atom": -0.165, "energy_above_hull_meV_per_atom": 75, "cohesive_energy_eV_per_atom": 3.21, "band_gap_eV": 0.0, "states_at_fermi_level_per_eV_per_atom": 0.03, "unenhanced_sommerfeld_coefficient_mJ_per_K2_per_mol_of_atoms": 0.07, "density_g_per_cm3": 7.06, "volume_Å3_per_atom": 23.88, "magnetic_order": "none", "formation_energy_with_spin_orbit_eV_per_atom": -0.148, "band_gap_with_spin_orbit_eV": 0.0, "states_at_fermi_level_with_spin_orbit_per_eV_per_atom": 0.08, "dimensions_of_bonding": 3, "is_polar": false, "nearest_neighbours_Å": {"Cu–S": 2.26, "Bi–S": 2.64}, "neighbours": {"Bi": "1 S at 2.64 Å, 1 Cu at 2.95 Å and 2 Bi at 3.03 Å [1 more S at 3.53 Å]", "Cu": "3 S (1 at 2.26 and 2 at 2.28 Å) and 1 Bi at 2.95 Å [CuS₃Bi, with angles of 84, 100, 116 and 126°]", "S": "3 Cu (1 at 2.26 and 2 at 2.28 Å) and 1 Bi at 2.64 Å [SCu₃Bi tetrahedron, angles 102 to 126°]"}, "shortest_distances_of_other_pairs_Å": {"Cu–Cu": 3.68}, "lowest_mixture_of_other_formulas": [{"formula": "BiCuS2", "space_group": "Pnma", "share_of_atoms": 0.667, "formation_energy_eV_per_atom": -0.361, "structure_is_from": "the Materials Project"}, {"formula": "Bi", "share_of_atoms": 0.167}, {"formula": "Cu", "share_of_atoms": 0.167}], "energy_above_that_mixture_meV_per_atom": 75}, "structure": {"cell": {"a": 12.046, "b": 4.061, "c": 5.859}, "sites": [["Bi", "4c", 0.0172, 0.25, 0.1885], ["Cu", "4c", 0.2126, 0.25, 0.4924], ["S", "4c", 0.3103, 0.25, 0.1626]], "relaxed_in": "r²SCAN", "before_relaxation": {"source": "a guess, made by putting other elements into another crystal's structure, and relaxing or resizing it with learned potentials", "space_group": "Pnma", "cell": {"a": 12.119, "b": 3.995, "c": 5.876}, "sites": [["Bi", "4c", 0.0189, 0.25, 0.1907], ["Cu", "4c", 0.2127, 0.25, 0.4878], ["S", "4c", 0.3113, 0.25, 0.1623]]}}, "notes_on_the_results": {"notes": ["The states at the Fermi level are averaged over about 0.1 eV. Its bands overlap so little that this average may be what gives it most of them, so they and the Sommerfeld coefficient are only rough.", "Through its 3 S, Cu shares corners with 6 Cu (Cu–S–Cu 108 to 126°). That count leaves out Bi.", "The relaxed crystal is itself among the listed phases, one built by analogy.", "No lower state came from starting with parallel spins.", "Any gap is under 0.05 eV, as the valence and conduction bands touch or nearly do. They are at most 0.01 eV apart.", "With spin–orbit coupling it has no gap, as the valence and conduction bands overlap by at least 0.15 eV. Without it there is none, as they touch."]}, "run_times": {"relaxation_and_ground_state": ["The learned potential PET-MAD, first guess at the structure, which DFT may not use (12 atoms): 13 s on 4 vCPUs (AMD EPYC).", "Our DFT code, r²SCAN single point, 4 runs (12 atoms): from 15 s (32 k-points, spin-polarised) to 35 s (120 k-points, spin-polarised, light settings) on 4 vCPUs (AMD EPYC), summing to 96 s.", "Our DFT code, r²SCAN single point (12 atoms, 324 k-points): 12 s on 16 vCPUs (AMD EPYC).", "Our DFT code, r²SCAN relaxation (12 atoms, 140 k-points, 8 steps): 14 s on 16 vCPUs (AMD EPYC).", "Our DFT code, r²SCAN single point with band energies, 2 runs (12 atoms, 180 k-points): 15 s (bands at 156 k-points) and 23 s (bands at 443 k-points) on 16 vCPUs (AMD EPYC).", "Our DFT code, r²SCAN single point with band energies (12 atoms, 180 k-points, bands at 18 k-points): 29 s on 4 vCPUs (AMD EPYC).", "Our DFT code, r²SCAN single point with density of states (12 atoms, 64 k-points, 512-point k-mesh for the density of states): 14 s on 16 vCPUs (AMD EPYC).", "Our DFT code, r²SCAN+SOC single point with density of states (12 atoms, 64 k-points, 512-point k-mesh for the density of states): 2.7 min on 16 vCPUs (AMD EPYC).", "Our DFT code, r²SCAN+SOC single point with band energies (12 atoms, 64 k-points, bands at 15 k-points): 16 s on 16 vCPUs (AMD EPYC).", "Together these used 77 vCPU-minutes."]}}